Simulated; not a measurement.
{"formula": "Cu4S2Cl5", "space_group": "P-1", "property": "band gap", "method": {"name": "HSE06, without phonons or spin–orbit coupling", "program": "dft", "known_error": "In our tests HSE06 left no gap in two magnets that are measured to have one of about 1 eV or more."}, "notes": ["The calculation keeps the crystal's symmetry, so it could miss a gap that needs orbitals or charges to order, or atoms to pair.", "The remaining notes are on the crystal's structure and ground state.", "r²SCAN binds monovalent Cu in halides too weakly against divalent Cu and the metal, by 0.3 to 0.5 eV for each Cu atom in our tests against measurement. So it makes the real CuCl, CuBr and CuI unstable, and halides with less Cu too stable.", "Without a U, r²SCAN can turn an insulating oxide or halide with moments into a metal.", "r²SCAN can give a metal moments that are too large, or that the real one lacks, and can choose the wrong order."], "structure": {"cell": {"a": 3.657, "b": 8.261, "c": 8.659, "alpha": 74.77, "beta": 82.91, "gamma": 86.32}, "sites": [["Cu", "2i", 0.0333, 0.2553, 0.0338], ["Cu", "2i", 0.3808, 0.45, 0.3397], ["S", "2i", 0.4638, 0.5907, 0.0615], ["Cl", "1a", 0, 0, 0], ["Cl", "2i", 0.0164, 0.2536, 0.3036], ["Cl", "2i", 0.2968, 0.3423, 0.6185]], "relaxed_in": "r²SCAN", "starting_structure": "a calculated one from the Alexandria database"}, "values": {"band_gap_eV": 0.0, "sizes_of_the_largest_moments_within_atomic_spheres_μB": {"Cu": 0.6, "Cl": 0.14, "S": 0.12}}, "ground_state": {"method": "r²SCAN", "program": "dft", "energy_above_hull_meV_per_atom": 19, "band_gap_eV": 0.0, "magnetic_order": "antiferromagnetic"}, "run_times": {"this_property": ["HSE06 single point with band energies, 2 runs (22 atoms, 36 k-points, bands at 10 k-points, spin-polarised): 2.6 to 3.3 min each on 32 vCPUs (Intel Xeon).", "PBEsol+U single point, 2 runs (22 atoms, 8 k-points, spin-polarised): 13 to 27 s each on 4 vCPUs (Intel Xeon).", "PBEsol+U search for the lowest filling of the orbitals (22 atoms, 8 k-points, spin-polarised, light settings): 9.0 min on 4 vCPUs (Intel Xeon).", "Together these used 3.8 vCPU-hours."]}}